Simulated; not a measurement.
{"formula": "W2CuP3", "space_group": "C2/m", "property": "relaxed structure and formation energy", "method": {"name": "r²SCAN", "program": "our DFT code", "known_error": "On compounds other than oxides and halides in our tests, it missed measured formation enthalpies by 0.06 eV per atom and volumes by 1.6% on average. Its competing phases and elements may have used any of our builds. Put on one zero, their energies agreed within 0.13 meV per atom in nine of ten, but about one magnetic run in fifty ended in another state."}, "notes": ["A learned potential took the relaxation's first steps, and DFT finished it. No distortion of lower symmetry was looked for, except any that an order of spins or orbitals brings, so the crystal may be unstable against one.", "The values with spin–orbit coupling rest on a further run, with no atom moved. All the others leave it out. In our tests on six compounds, our DFT code and VASP differed by 0.01 eV per atom on average in the coupling's effect on the formation energy.", "The hull is built from a list of measured and predicted phases of these elements, in the same method. Most of those were relaxed by a learned potential and then loosely by DFT, which in a few left the potential's cell as it was.", "In our tests the cohesive energies of 22 transition metals missed by 0.4 eV per atom on average, and a compound carries its elements' errors in proportion.", "The states at the Fermi level are averaged over about 0.1 eV.", "A label such as W1 counts that element's sites, in the structure's order.", "The formation energy is relative to bcc W, fcc Cu and black P (measured enthalpies usually start from red P or else from white P, which lies higher).", "Our list of phases has no other structure of this formula, so none was compared."], "structure": {"cell": {"a": 12.714, "b": 3.305, "c": 8.55, "beta": 105.71}, "sites": [["W", "4i", 0.1723, 0, 0.8745], ["W", "4i", 0.3249, 0, 0.6314], ["Cu", "2a", 0, 0, 0], ["Cu", "2d", 0, 0.5, 0.5], ["P", "4i", 0.0201, 0, 0.3072], ["P", "4i", 0.3119, 0, 0.3412], ["P", "4i", 0.3693, 0, 0.9368]], "relaxed_in": "r²SCAN", "before_relaxation": {"source": "a calculated one from the Alexandria database", "space_group": "C2/m", "cell": {"a": 12.811, "b": 3.306, "c": 8.608, "beta": 105.66}, "sites": [["W", "4i", 0.1718, 0, 0.8739], ["W", "4i", 0.3251, 0, 0.6319], ["Cu", "2a", 0, 0, 0], ["Cu", "2d", 0, 0.5, 0.5], ["P", "4i", 0.02, 0, 0.3053], ["P", "4i", 0.3126, 0, 0.3415], ["P", "4i", 0.3686, 0, 0.9351]]}}, "values": {"formation_energy_eV_per_atom": -0.29, "energy_above_hull_meV_per_atom": 63, "cohesive_energy_eV_per_atom": 5.29, "band_gap_eV": 0.0, "states_at_fermi_level_per_eV_per_atom": 0.34, "unenhanced_sommerfeld_coefficient_mJ_per_K2_per_mol_of_atoms": 0.81, "density_g_per_cm3": 10.07, "volume_Å3_per_atom": 14.41, "magnetic_order": "none", "formation_energy_with_spin_orbit_eV_per_atom": -0.27, "band_gap_with_spin_orbit_eV": 0.0, "states_at_fermi_level_with_spin_orbit_per_eV_per_atom": 0.34, "dimensions_of_bonding": 3, "is_polar": false, "nearest_neighbours_Å": {"Cu–P": 2.3, "W–P": 2.42}, "neighbours": {"W1 and W2": "6 P at 2.42 to 2.52 Å, 1 Cu at 2.69 to 2.75 Å and 5 W at 2.99 to 3.31 Å [WP₆ octahedron, angles 79 to 104°]", "Cu1 and Cu2": "6 P at 2.30 to 2.57 Å and 2 W at 2.69 to 2.75 Å [CuP₆ octahedron, uneven bonds, angles 84 to 96°]", "P1": "3 Cu (2 at 2.40 and 1 at 2.57 Å) and 3 W at 2.52 Å", "P2": "1 Cu at 2.41 Å and 5 W (1 at 2.44, 2 at 2.46 and 2 at 2.52 Å)", "P3": "2 Cu at 2.30 Å and 4 W (1 at 2.42, 2 at 2.46 and 1 at 2.52 Å)"}, "shortest_distances_of_other_pairs_Å": {"Cu–Cu": 3.31}, "lowest_mixture_of_other_formulas": [{"formula": "WP2", "space_group": "P-6m2", "share_of_atoms": 0.5, "formation_energy_eV_per_atom": -0.421, "structure_is_from": "our own calculations"}, {"formula": "WP", "space_group": "P-6m2", "share_of_atoms": 0.333, "formation_energy_eV_per_atom": -0.426, "structure_is_by_analogy": true}, {"formula": "Cu", "share_of_atoms": 0.167}], "energy_above_that_mixture_meV_per_atom": 63}, "notes_on_the_results": {"notes": ["Through its 6 P, each W shares faces with 1 W and 1 Cu, edges with 4 W and 2 Cu, and corners with 8 W (W–P–W 131 to 138°) and 4 Cu. Through its 6 P, each Cu shares faces with 2 W, edges with 4 W and 2 Cu, and corners with 8 W and 4 Cu (Cu–P–Cu 135°).", "No lower state came from starting with parallel spins."]}, "run_times": {"relaxation_and_ground_state": ["The learned potential PET-MAD, first guess at the structure, which DFT may not use (12 atoms): 12 s on 4 vCPUs (AMD EPYC).", "Our DFT code, r²SCAN single point, 2 runs (12 atoms): 10 s (225 k-points, light settings) and 15 s (60 k-points, spin-polarised) on 4 vCPUs (AMD EPYC).", "Our DFT code, r²SCAN single point, 3 runs (12 atoms): from 9 s (225 k-points, spin-polarised, light settings) to 12 s (540 k-points) on 16 vCPUs (AMD EPYC), summing to 30 s.", "Our DFT code, r²SCAN relaxation (12 atoms, 240 k-points, 7 steps): 18 s on 16 vCPUs (AMD EPYC).", "Our DFT code, r²SCAN single point with band energies (12 atoms, 288 k-points, bands at 377 k-points): 20 s on 16 vCPUs (AMD EPYC).", "Our DFT code, r²SCAN single point with density of states (12 atoms, 144 k-points, 1,152-point k-mesh for the density of states): 13 s on 16 vCPUs (AMD EPYC).", "Our DFT code, r²SCAN+SOC single point with density of states (12 atoms, 144 k-points, 1,152-point k-mesh for the density of states): 45 s on 16 vCPUs (AMD EPYC).", "Together these used 36 vCPU-minutes."]}}